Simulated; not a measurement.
{"formula": "GeSi", "space_group": "F-43m", "property": "effective masses", "method": {"name": "r²SCAN without spin–orbit coupling or phonons, as the bare bands' conductivity masses, averaged over each edge's carriers at 300 K", "program": "The DFT code and BoltzTraP2 26.3.1", "known_error": "In our tests against HSE06 with spin–orbit coupling, r²SCAN's mean masses were 8% off for the electrons of 12 semiconductors and 13% off for the holes of nine, which were mostly too light."}, "notes": ["The distance to the next band is the least at one k-point, among the states within 0.1 eV of the edge.", "Spin–orbit coupling splits a degenerate valence top, and in our tests on nine cubic crystals made the holes' density-of-states mass 1.8 times lighter.", "Coordinates of k are in the reciprocal axes of the conventional cell."], "structure": {"cell": {"a": 5.545}, "sites": [["Ge", "4a", 0, 0, 0], ["Si", "4c", 0.25, 0.25, 0.25]], "relaxed_in": "r²SCAN", "starting_structure": "a calculated one from the Materials Project"}, "values": {"electron_mass_mₑ": 0.29, "electron_density_of_states_mass_mₑ": 1.2, "effective_density_of_conduction_states_at_300_K_per_cm3": 3.3e+19, "conduction_bottom_at": "near k = (0.86, 0, 0)", "distance_to_the_next_conduction_band_eV": 0.3, "hole_mass_mₑ": 0.26, "hole_density_of_states_mass_mₑ": 0.95, "effective_density_of_valence_states_at_300_K_per_cm3": 2.3e+19, "valence_top_at": "Γ", "distance_to_the_next_valence_band_eV": 0.0}, "ground_state": {"method": "r²SCAN", "program": "dft", "energy_above_hull_meV_per_atom": 13, "magnetic_order": "none"}, "notes_on_the_results": {"notes": ["Three bands meet at the valence top.", "The remaining notes are on the crystal's structure and ground state.", "At its size, the gap in r²SCAN is typically 20 to 40% too narrow, by our tests, and can be under half the real one."]}, "run_times": {"this_property": ["r²SCAN single point with band energies, 7 runs (2 atoms, 8×8×8 k-mesh): from 1 s (bands at 56 k-points) to 5 s (bands at 320 k-points) on 4 vCPUs, summing to 19 s.", "BoltzTraP2, band interpolation and Boltzmann transport (2 atoms, 5 bands, 662 irreducible k-points): 54 s on 4 vCPUs (Intel Xeon).", "Together these used 4.9 vCPU-minutes."]}}